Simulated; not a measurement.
{"formula": "SrCrF4", "space_group": "I4/mcm", "property": "electronic permittivity and Born charges", "method": {"name": "HSE06 perturbation theory, with the ions held, on the structure from r²SCAN+U (U = 1 eV on Cr), in its magnetic order", "program": "dft", "known_error": "In our tests of HSE06 on 15 magnetic insulators, beside four in which it gave no value or didn't finish, the electronic permittivity was typically 6% from the measured one, and no crystal's mean error was much over 10%, except in two compounds of Eu, whose values were 20 and 51% too high."}, "notes": ["The indices and the reflectance, at normal incidence, hold well below the gap and above the vibrations, and the polarisability is by Clausius and Mossotti's relation. A single permittivity is a mean over directions, and the single index and the reflectance follow from the mean electronic permittivity. The principal indices are listed lowest first, and the birefringence is their spread.", "Tensors have x along a and y in the plane of a and b, and a Born tensor is that of the atom at its site's listed position, with a row for each direction of the field.", "The structure's stability wasn't tested in HSE06.", "The remaining notes are on the crystal's structure and ground state.", "In our tests on five chlorides and bromides, the gap in r²SCAN with a U was up to 1.5 eV too narrow. We have tested no fluoride, whose gap may be several eV too narrow.", "r²SCAN+U can choose the wrong magnetic order, or give one to a crystal that really has none.", "With a U, an order of the d orbitals can distort a crystal far more than it really does."], "caution": "The crystal's structure or ground state is in some doubt; see the notes after the results.", "structure": {"cell": {"a": 5.688, "c": 10.878}, "sites": [["Sr", "4a", 0, 0, 0.25], ["Cr", "4d", 0, 0.5, 0.5], ["F", "16l", 0.176, 0.676, 0.126]], "relaxed_in": "r²SCAN+U (U = 1 eV on Cr)", "starting_structure": "a calculated one from the Materials Project"}, "values": {"electronic_permittivity": 2.24, "refractive_index": 1.5, "principal_refractive_indices": [1.494, 1.499, 1.499], "birefringence": 0.005, "reflectance_below_the_gap": 0.04, "electronic_polarisability_Å3_per_formula_unit": 6.15, "electronic_permittivity_tensor": [[2.25, 0, 0], [0, 2.25, 0], [0, 0, 2.23]], "born_charges_e": [{"site": "Sr", "mean": 2.47, "tensor": [[2.5, 0, 0], [0, 2.5, 0], [0, 0, 2.41]]}, {"site": "Cr", "mean": 2.1, "tensor": [[1.95, -0.49, 0], [-0.49, 1.95, 0], [0, 0, 2.42]]}, {"site": "F", "mean": -1.14, "tensor": [[-1.11, -0.08, -0.24], [-0.08, -1.11, -0.24], [-0.25, -0.25, -1.21]]}]}, "ground_state": {"method": "r²SCAN+U", "program": "dft", "energy_above_hull_meV_per_atom": 0, "magnetic_order": "ferromagnetic", "kind_of_order_is_decided_in_this_method": false}, "notes_on_the_results": {"notes": ["The remaining notes are on the crystal's structure and ground state.", "The crystal's relaxation moved far from the starting structure.", "Learned potentials relaxed some other structures of this formula and put them higher, and DFT didn't calculate them, so one may still be lower.", "The lowest calculated mixture of competing phases rests on the fitted energy of Cr, with which that metal's compounds are usually off by 0.1 eV for each of its atoms, and seldom by over 0.3. Alloys and other metal-rich compounds of Cr are left out in r²SCAN+U, and one of them might lower the mixture.", "The magnetic order is undecided, since the lowest states are too close to rank with confidence.", "The gap depends on the order: in r²SCAN+U and on the same k-points, another state, with opposed spins and no net moment, has a gap that is 0.18 eV wider."]}, "run_times": {"this_property": ["HSE06 single point (12 atoms, 16 k-points, spin-polarised): 24 s on 16 vCPUs (AMD EPYC).", "HSE06 DFPT permittivity and Born charges with their ground state (12 atoms, 16 k-points, further k-points of its own for the field's response, spin-polarised): 3.2 min on 16 vCPUs (Intel Xeon).", "Together these used 57 vCPU-minutes."]}}